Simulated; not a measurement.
{"formula": "SrPtAs", "space_group": "P6_3/mmc", "property": "phonon-limited electrical resistivity", "method": {"name": "Harmonic phonons and their coupling to the electrons by linear response in PBEsol, with spin–orbit coupling, and then the Boltzmann equation, whose result our own script scales to the converged plasma energy", "program": "dft", "known_error": "In our tests on 16 heavy metals it gave 0.6 to 1.3 times the measured resistivities, and typically 0.85 times."}, "notes": ["The mesh of phonons stands for a supercell 13 Å wide. The electrons' smearing of 0.4 eV, with which the phonons were calculated, can hide a weak charge-density wave. For the sums over the Fermi surface, the phonons and their coupling were interpolated onto a much denser mesh.", "The resistivity that is given without an axis is the inverse of the conductivity's mean over directions, the mean free path is a mean too, and the plasma energy a root mean square.", "In our tests on 19 superconductors, which were without spin–orbit coupling, λ in PBEsol missed the value inferred from experiment by a factor of 1.4 on average.", "It's in PBEsol since we don't run r²SCAN's linear response with spin–orbit coupling.", "The remaining notes are on the crystal's structure and ground state.", "A real form can lie above another if it is made at high pressure or temperature. DFT can also misrank two forms, as r²SCAN puts rutile above anatase, and hcp Co above bcc."], "caution": "Some of these results are doubtful; see the notes after them.", "values": {"resistivity_300K_microohm_cm": 47, "resistivity_by_axis_300K_microohm_cm": {"a": 32, "c": 680}, "resistivity_rise_300K_percent_per_K": 0.34, "resistivity_77K_microohm_cm": 9.8, "resistivity_of_8nm_wire_along_best_of_three_axes_300K_microohm_cm": 39, "current_weighted_mean_free_path_300K_nm": 3.2, "drude_lifetime_300K_fs": 4.9, "electronic_thermal_conductivity_by_wiedemann_franz_300K_W_per_m_K": 16, "plasma_energy_eV": 4.6, "plasma_energy_by_axis_eV": {"a": 5.6, "c": 1.1}, "root_mean_square_fermi_speed_1e6_m_per_s": 0.55, "states_of_both_spins_at_fermi_level_per_eV_per_atom": 0.63, "electron_phonon_coupling_lambda": 0.73, "transport_electron_phonon_coupling": 0.86, "phonon_energy_below_which_half_of_the_transport_coupling_lies_meV": 8.7, "phonon_energy_below_which_half_of_the_resistivity_at_77K_lies_meV": 8.6}, "structure": {"cell": {"a": 4.264, "c": 9.022}, "sites": [["Sr", "2a", 0, 0, 0], ["Pt", "2c", "1/3", "2/3", 0.25], ["As", "2d", "1/3", "2/3", 0.75]], "relaxed_in": "r²SCAN", "starting_structure": "a calculated one from the Materials Project"}, "ground_state": {"method": "r²SCAN", "program": "dft", "energy_above_hull_meV_per_atom": 15, "magnetic_order": "none"}, "notes_on_the_results": {"notes": ["The values aren't for the structure given, but for the one to which it relaxes again in PBEsol without spin–orbit coupling, where its volume is 2.4% smaller.", "In μΩ cm, the resistivity is 1207 times the transport coupling, λ_tr, over the square of the plasma energy in eV, times 0.98 for how fully 300 K excites the phonons, and times 0.97 for the rest: the current favours the states that scatter least, and the bands change within kT of the Fermi level. The rise with temperature and the value at 77 K are by Ziman's formula, which at 77 K lay 10 to 80% above the full Boltzmann equation in our tests.", "The wire is a square one along a, the best of three directions at right angles, whose walls scatter every electron diffusely. Wires in other directions may differ: in our two tests on cubic metals, they gave up to 7% more in NiAl, and about twice as much in ReO₃.", "The mean free path isn't scaled to the converged plasma energy, and its convergence with the mesh for the Fermi surface wasn't checked. With an eighth of the points on the mesh for the Fermi surface, the resistivity comes out 1% lower, and the wire's differs by 1%. The full mesh's density of states is within 3% of the converged one. The phonons' own mesh wasn't refined. At q = (0.5, 0, 0) and q = (0.5, 0, 0.5) in the reciprocal axes of the cell that is given, where a distortion would double the primitive cell, the phonons are merely interpolated, so an instability there could be missed.", "The remaining notes are on the crystal's structure and ground state.", "The crystal lies 15 meV per atom above another structure of this formula, one from Alexandria in space group I4_1md."]}, "run_times": {"this_property": ["PBEsol single point, 2 runs (6 atoms): 4 s (81 k-points) and 15 s (864 k-points) on 4 vCPUs.", "PBEsol relaxation (6 atoms, 324 k-points, 5 steps): 12 s on 4 vCPUs (Intel Xeon).", "PBEsol+SOC DFPT electron–phonon coupling with its ground state, Boltzmann resistivity and Eliashberg equations (6 atoms, 486 k-points, 18-point q-mesh, 9,216-point fine k- and q-mesh): 24 min on 60 vCPUs (AMD EPYC).", "Together these used 24 vCPU-hours."]}}